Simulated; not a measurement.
{"property": "binding of a point defect to a dislocation", "host": "SiC", "host_structure": "4H", "dislocation": "basal 90° Shockley partial", "burgers_vector": "1/3⟨1-100⟩, 1.78 Å long", "line": "⟨11-20⟩", "glide_plane": "(0001)", "core": "C core", "form": "glide set, with the double-period reconstruction", "defect": "interstitial N", "series": ["Interstitials at the basal 90° Shockley partial (C core; double period) in 4H-SiC, by defect", "Interstitial N at the dislocations of 4H-SiC, by dislocation"], "definition": "The defect's energy in the perfect crystal less that at its best place found at the core, each over the same cell without it, so that a positive value means attraction. The defect is defined by the atoms added and removed, and may take any shape. The main value has the Fermi level at the middle of each method's own gap, and on each side the charge that HSE06 makes stable there, among those found. The cores' own bands keep their filling.", "cell": "A periodic cell of 896 atoms, 12.3 Å long along the line, has two straight dislocations of opposite sign, joined by a ribbon of single Shockley stacking fault. Each lies 19 Å from the nearest other, and the cell was strained to cancel its mean stress, except along the line. The two cores are chemically unlike. One dislocation takes the defect.", "method": "Plane-wave PAW DFT in our DFT code, at 0 K, with no vibrations or spin–orbit coupling. Every run has a cutoff of 330 eV (the middle of its fade, and below the program's default for many elements) and Gaussian smearing of 0.01 eV. r²SCAN relaxed the structures, at its own lattice. The values in HSE06 and a dielectric-dependent r²SCAN hybrid (15.1% exact exchange, which is 1/ε∞ in r²SCAN) are single points on those. Each supercell's energy follows our DFT code's search for lower electronic states, magnetic ones included. The reference is a perfect supercell of 896 atoms with the same length along the line. Forces are under 0.02 eV/Å, at the k-point (¼, ¼, ¼). Charged cells have Kumagai and Oba's correction, with r²SCAN's static permittivity (a mean of 10.0), and the two cells are aligned by the potential at the atoms farthest from the cores. A charge counts only where our own test finds its carriers bound to the defect, and not spread through the cell or along a core. A carrier that only a hybrid's own relaxation would trap is missed.", "search": "At the core the learned potential PET-MAD made 96 relaxations, from unlike hollows and other places and from random leaps. At each charge of the main search another learned potential relaxed 76 starts. In 160 more in all, the interstitial had changed places with a near atom. DFT relaxed 15 structures: the lowest of those, and at other charges its own lowest and some with a bond opened. The perfect crystal was searched likewise, with 25 in DFT.", "known_errors": "This kind of calculation missed its small check against measurements. In Si, r²SCAN binds neutral O 44% and neutral B 90% more strongly than measured, and neutral Au 53% more weakly, though measurements average over sites. A weaker check of sites, mostly against images of nitride alloys, passed with 9 of 10: in eight cases in GaN, AlN and diamond (four from one experiment) r²SCAN puts the solute on the observed side of the core, as its size alone would, and in GaN it picks the dislocation that gathers more Al, but not the one that gathers more Mg. Binding energies in other hosts, and the charge levels, are unchecked. In 15 repeats, a cell with 1.8 times the atoms changed r²SCAN's binding by 0.025 eV (3%) on average, and by up to 0.08 eV (20%) for a charged dopant in GaAs. In 5, a longer line changed it by 0.016 eV (1%) on average. In 29 random cases, two searches from different seeds, one twice as wide and neither with exchanges of atoms, gave main values within 0.05 eV in 25. For a vacancy and an interstitial in SiC they differed by 0.6 and 0.7 eV (19 and 66%). In 6 cases the energy at some charge differed by over 0.1 eV, so the other charges and the levels are less sure. On 67 bindings in 14 semiconductors, r²SCAN in VASP differed by 0.024 eV (2%) on average, and at most by 0.18 eV (43%), for Cu in InP. That leaves out five in which VASP ended in another spin state, and those in which it gave no value. In 58 tests of r²SCAN, PBEsol and RPBE on small cells, these settings gave forces within 0.5% of those at 600 eV with the default cores.", "charge": {"at_the_core": 0, "in_the_perfect_crystal": 0}, "binding_energy_eV": {"r²SCAN": 4.2, "HSE06": 4.2, "dielectric-dependent r²SCAN hybrid": 4.26}, "agreement": "All find attraction. They span 0.06 eV, or 1% of their mean size.", "by_charge": {"+3": {"r²SCAN at the core": "leaves holes in a band", "r²SCAN in the perfect crystal": "4 Si at 1.86–1.91 Å, 0.0 μB"}, "+2": {"r²SCAN at the core": "not calculated", "r²SCAN in the perfect crystal": "4 Si at 1.87–1.91 Å, 1.0 μB"}, "+1": {"r²SCAN at the core": "1 C + 2 Si at 1.38–1.82 Å, 0.0 μB", "r²SCAN in the perfect crystal": "1 C + 2 Si at 1.32–1.77 Å, 0.0 μB", "binding_eV": {"r²SCAN": 4.6, "HSE06": 4.63}}, "0": {"r²SCAN at the core": "1 C + 2 Si at 1.43–1.76 Å, 1.0 μB", "r²SCAN in the perfect crystal": "1 C + 2 Si at 1.38–1.71 Å, 1.0 μB", "binding_eV": {"r²SCAN": 4.2, "HSE06": 4.2}}, "−1": {"r²SCAN at the core": "1 C + 2 Si at 1.50–1.73 Å, 0.0 μB", "r²SCAN in the perfect crystal": "1 C + 1 Si at 1.43–1.63 Å, 0.0 μB", "binding_eV": {"r²SCAN": 3.81, "HSE06": 3.77}}, "−3": {"r²SCAN at the core": "leaves electrons in a band", "r²SCAN in the perfect crystal": "leaves electrons in a band"}}, "charge_levels": {"about": "Transitions between the charges that count, in eV above the perfect crystal's valence edge, so with no shallow, hydrogen-like ones. HSE06 has only the charges that r²SCAN makes stable in or near its gap, at the core or in the crystal. The core's are given only within the window in which the clean core stays neutral, as judged by the clean array's bands and by opening a bond to trap two carriers.", "r²SCAN": {"crystal's_gap": 2.61, "in_the_perfect_crystal": {"+3/+2": 0.31, "+2/+1": 0.4, "+1/0": 0.58, "0/−1": 1.67}, "window": [0.48, 2.4], "at_the_core": {"+1/0": 0.98, "0/−1": 2.05}, "binding_eV_with_the_Fermi_level_at_the_window's_ends": [4.6, 3.81]}, "HSE06": {"crystal's_gap": 3.14, "in_the_perfect_crystal": {"+3/+2": 0.65, "+2/+1": 0.69, "+1/0": 0.96, "0/−1": 1.99}, "window": [0.49, 2.91], "at_the_core": {"+1/0": 1.38, "0/−1": 2.42}, "binding_eV_with_the_Fermi_level_at_the_window's_ends": [4.27, 3.77]}}, "by_place": {"about": "r²SCAN's binding at each unlike place that it relaxed, with the charge −1 there and in the perfect crystal.", "columns": ["x from the core's middle (Å)", "y", "the clean site's volume (% over the crystal's)", "nearest atoms", "binding (eV)"], "rows": [[0.4, -0.2, -0.8, "1 C + 2 Si at 1.50–1.73 Å", 3.81], [0.0, -0.2, -1.2, "3 Si at 1.72–1.74 Å", 3.75], [-0.2, -0.3, -0.8, "1 C + 2 Si at 1.48–1.73 Å", 3.0], [-1.6, 0.2, -0.2, "1 C + 1 Si at 1.44–1.71 Å", 2.82]]}, "structures_in_r²SCAN": {"about": "Of the main states. Atoms are given in Å from the guest, with z along the line, and at the core y normal to (0001). The crystal's nearest neighbours are 1.89 Å apart. An interstitial's clean site is the six nearest atoms of the clean cell. A Löwdin charge depends on its basis, and suits only a comparison of the two places.", "clean_core": {"period_ang": 6.16, "in_6.16_ang_of_line": {"rings_of_3_4_5_or_7_atoms": {"5": 4, "7": 8}, "atoms_without_their_four_usual_neighbours": {"C bonded to 1 C and 3 Si": 4}}, "shortest_and_longest_bonds_ang": {"Si–C": [1.82, 2.0], "C–C": [1.68, 1.69]}, "least_and_greatest_bond_angle_deg": [92, 136]}, "at_the_core": {"ang_from_the_core's_middle": 0.4, "side": "level with its middle", "clean_site's_Voronoi_volume_percent_over_the_crystal's": -0.8, "electron's_potential_energy_at_the_clean_site_over_the_far_atoms'_eV": -0.23, "nearest_atoms": "1 C + 2 Si at 1.43–1.76 Å", "host_atoms_that_moved_over_0.3_bonds": 5, "Lowdin_charge_e": -0.72, "moment_added_to_the_cell_muB": 1.0, "guest's_Hirshfeld_moment_muB": 0.07, "atoms": ["N 0.00 0.00 0.00", "C 0.50 0.26 -1.32", "Si -0.83 0.88 1.26", "Si -0.26 -1.74 -0.14", "C 1.97 0.16 -1.52", "Si -0.95 0.92 -2.19", "C 1.47 -2.34 -0.11", "C -0.08 0.24 2.77", "C -1.15 -2.30 1.36", "Si 2.85 0.84 0.03", "C -2.65 0.30 1.34", "C -1.15 -2.27 -1.72", "C -0.53 2.76 1.27", "C -2.67 0.29 -1.69", "Si 2.21 -1.71 -1.68", "Si 2.36 -1.73 1.45", "Si -0.25 -1.65 2.86", "C -0.52 2.78 -1.81"]}, "in_the_perfect_crystal": {"nearest_atoms": "1 C + 2 Si at 1.38–1.71 Å", "host_atoms_that_moved_over_0.3_bonds": 1, "Lowdin_charge_e": -0.73, "moment_added_to_the_cell_muB": 1.0, "guest's_Hirshfeld_moment_muB": 0.1, "relaxation_volume_from_the_cell's_pressure_ang3": 11.5, "atoms": ["N 0.00 0.00 0.00", "C 0.57 0.80 0.97", "Si 0.24 -1.62 0.40", "Si -0.69 1.01 -1.19", "C -0.64 -2.19 -1.12", "Si -0.59 1.22 2.27", "Si 2.27 1.21 0.63", "C 0.29 0.45 -2.65", "C -2.45 0.45 -1.09", "C -0.57 -2.06 2.04", "C 2.06 -2.06 0.52", "Si 0.29 -1.46 -2.59", "Si -2.39 -1.46 -1.06", "C -0.57 2.91 -0.98", "C -2.32 0.49 2.06", "C 2.96 0.49 -0.97"]}}, "run_times": ["r²SCAN relaxation of the host alone in the dipole's cell, with a search for lower electronic states, in our DFT code (896 atoms): 516 s on 32 vCPUs (AMD EPYC).", "a search of a defect's sites and shapes, with the learned potential PET-MAD, 2 runs (896 atoms): 566 to 690 s each on 16 vCPUs (AMD EPYC).", "r²SCAN relaxation of the defect in the dipole's cell, with a search for lower electronic states, in our DFT code, 15 runs (897 atoms): 36 to 84 s each on one H100.", "relaxations with a learned potential, and not DFT, 19 runs (897 atoms): 13 to 39 s each on one shared H100.", "r²SCAN relaxation of the host after the guest has left, in the dipole's cell, with a search for lower electronic states, in our DFT code, 6 runs (896 atoms): 35 to 39 s each on one H100.", "HSE06 single point of the defect in the dipole's cell, with a search for lower electronic states, in our DFT code, 3 runs (897 atoms): 60 to 62 s each on one H100.", "HSE06 single point of the host alone in the dipole's cell, with a search for lower electronic states, in our DFT code (896 atoms): 58 s on one H200.", "r²SCAN relaxation of carriers that the clean core traps, in the dipole's cell, with a search for lower electronic states, in our DFT code, 2 runs (896 atoms): 707 to 1,144 s each on 32 vCPUs (AMD EPYC).", "HSE06 single point of carriers that the clean core traps, in the dipole's cell, with a search for lower electronic states, in our DFT code (896 atoms): 91 s on one H200.", "dielectric-dependent r²SCAN hybrid single point of the defect in the dipole's cell, with a search for lower electronic states, in our DFT code (897 atoms): 84 s on one H100.", "dielectric-dependent r²SCAN hybrid single point of the host alone in the dipole's cell, with a search for lower electronic states, in our DFT code (896 atoms): 86 s on one H100.", "r²SCAN relaxation of the host alone in the perfect supercell, with a search for lower electronic states, in our DFT code (896 atoms): 455 s on 32 vCPUs (AMD EPYC).", "r²SCAN relaxation of the defect in the perfect supercell, with a search for lower electronic states, in our DFT code, 25 runs (897 atoms): 33 to 294 s each on one H100.", "HSE06 single point of the defect in the perfect supercell, with a search for lower electronic states, in our DFT code, 5 runs (897 atoms): 63 to 109 s each on one H100.", "HSE06 single point of the host alone in the perfect supercell, with a search for lower electronic states, in our DFT code (896 atoms): 61 s on one H200.", "dielectric-dependent r²SCAN hybrid single point of the defect in the perfect supercell, with a search for lower electronic states, in our DFT code (897 atoms): 85 s on one H100.", "dielectric-dependent r²SCAN hybrid single point of the host alone in the perfect supercell, with a search for lower electronic states, in our DFT code (896 atoms): 88 s on one H100."]}